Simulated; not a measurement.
{"formula": "Cu2C3N3H3I2", "space_group": "Cmc2_1", "property": "band gap under pressure", "method": {"name": "r²SCAN, from cells of slightly less and more volume with the shape and atoms relaxed, at 0 K", "program": "dft", "known_error": "In our tests of r²SCAN on nine mostly stiff crystals without moments, the gap's dE/d ln V was on average 1.0 eV from the measured one and its dE/dP 7 meV per GPa, though a soft crystal's error per GPa can be many times that."}, "notes": ["The slopes leave out spin–orbit coupling, which can change them.", "The remaining notes are on the crystal's structure and ground state.", "r²SCAN binds monovalent Cu in halides too weakly against divalent Cu and the metal, by 0.3 to 0.5 eV for each Cu atom in our tests against measurement. So it makes the real CuCl, CuBr and CuI unstable, and halides with less Cu too stable.", "r²SCAN puts Cu's and Ag's filled d levels too high, so such a compound's gap is typically 0.6 to 1.1 eV too narrow, and can close."], "caution": "Some of these results are doubtful; see the notes after them.", "structure": {"cell": {"a": 15.532, "b": 7.729, "c": 6.934}, "sites": [["Cu", "8b", 0.1862, 0.1623, 0], ["C", "4a", 0, 0.2052, 0.0378], ["C", "8b", 0.0723, 0.3952, 0.2251], ["N", "4a", 0, 0.4644, 0.2909], ["N", "8b", 0.0759, 0.2645, 0.098], ["H", "4a", 0, 0.1014, 0.9327], ["H", "8b", 0.1331, 0.4472, 0.2755], ["I", "8b", 0.1823, 0.1604, 0.622]], "relaxed_in": "r²SCAN", "starting_structure": "a measured one from the Crystallography Open Database"}, "values": {"gap_slope_with_pressure_meV_per_GPa": 20.6, "gap_slope_with_log_volume_eV": -0.34, "least_direct_gap_slope_with_log_volume_eV": -0.72, "hydrostatic_bulk_modulus_GPa": 16.7}, "ground_state": {"method": "r²SCAN", "program": "dft", "energy_above_hull_meV_per_atom": 179, "band_gap_eV": 1.08, "band_gap_with_spin_orbit_eV": 1.02, "magnetic_order": "none"}, "notes_on_the_results": {"notes": ["With 2% less and more volume (steps of 0.02 in ln V), and the shape and atoms relaxed, the pressure changes by +0.35 and −0.31 GPa, which is a bulk modulus of 16.7 GPa. Each 1% of volume changes a by 0.36%, b by 0.27% and c by 0.37%.", "The r²SCAN gap changes by +8 meV when squeezed and by −5 meV when stretched, so dE/d ln V is −0.34 eV and dE/dP is 20.6 meV per GPa.", "The least direct gap changes by +16 meV when squeezed and by −13 meV when stretched, so its dE/d ln V is −0.72 eV and its dE/dP is 43.0 meV per GPa.", "A slope of under 1 eV in the volume is within the method's error, so even its sign is unsure."]}, "run_times": {"this_property": ["r²SCAN relaxation in a fixed cell, 6 runs (26 atoms, 90 k-points): from 18 s (3 steps) to 65 s (7 steps) on 16 vCPUs, summing to 4.0 min.", "r²SCAN single point with band energies, 3 runs (26 atoms): from 10 s (24 k-points, bands at 27 k-points) to 15 s (36 k-points, bands at 31 k-points) on 16 vCPUs, summing to 38 s.", "Together these used 74 vCPU-minutes."]}}